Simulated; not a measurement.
{"formula": "K2Ti2Sn2O7", "space_group": "P-3m1", "property": "relaxed structure and formation energy", "method": {"name": "r²SCAN", "program": "dft", "known_error": "On oxides and halides in our tests, it missed measured formation enthalpies by 0.07 eV per atom and volumes by 1% on average. Its competing phases and elements may have used any of our builds. Put on one zero, their energies agreed within 0.13 meV per atom in nine of ten, but about one magnetic run in fifty ended in another state."}, "notes": ["A learned potential took the relaxation's first steps, and DFT finished it. No distortion of lower symmetry was looked for, except any that an order of spins or orbitals brings, so the crystal may be unstable against one.", "The values with spin–orbit coupling rest on a further run, with no atom moved. All the others leave it out.", "The hull is built from a list of measured and predicted phases of these elements, in the same method. Most of those were relaxed by a learned potential and then loosely by DFT, which in a few left the potential's cell as it was.", "In our tests the cohesive energies of 22 transition metals missed by 0.4 eV per atom on average, and a compound carries its elements' errors in proportion.", "A label such as O1 counts that element's sites, in the structure's order.", "Our list of phases has no other structure of this formula, so none was compared.", "The gap in r²SCAN is typically 20 to 30% too narrow, by our tests."], "structure": {"cell": {"a": 5.888, "c": 7.884}, "sites": [["K", "2d", "1/3", "2/3", 0.4079], ["Ti", "2c", 0, 0, 0.231], ["Sn", "2d", "1/3", "2/3", 0.857], ["O", "1a", 0, 0, 0], ["O", "6i", 0.1694, 0.8306, 0.6999]], "relaxed_in": "r²SCAN", "before_relaxation": {"source": "a guess, made by putting other elements into another crystal's structure, and relaxing or resizing it with learned potentials", "space_group": "P-3m1", "cell": {"a": 5.862, "c": 7.965}, "sites": [["K", "2d", "1/3", "2/3", 0.4059], ["Ti", "2c", 0, 0, 0.2294], ["Sn", "2d", "1/3", "2/3", 0.8559], ["O", "1a", 0, 0, 0], ["O", "6i", 0.1693, 0.8307, 0.6996]]}}, "values": {"formation_energy_eV_per_atom": -2.466, "energy_above_hull_meV_per_atom": 0, "cohesive_energy_eV_per_atom": 5.35, "band_gap_eV": 2.75, "gap_is_direct": false, "least_direct_gap_eV": 2.78, "density_g_per_cm3": 3.67, "volume_Å3_per_atom": 18.21, "magnetic_order": "none", "formation_energy_with_spin_orbit_eV_per_atom": -2.462, "band_gap_with_spin_orbit_eV": 2.72, "least_direct_gap_with_spin_orbit_eV": 2.72, "dimensions_of_bonding": 3, "is_polar": false, "nearest_neighbours_Å": {"Ti–O": 1.81, "Sn–O": 2.08, "K–O": 2.85}, "neighbours": {"K": "9 O (3 at 2.85 and 6 at 3.06 Å)", "Ti": "4 O (3 at 1.81 and 1 at 1.82 Å) [TiO₄ tetrahedron]", "Sn": "3 O at 2.08 Å [SnO₃ trigonal pyramid]", "O1": "2 Ti at 1.82 Å (180° apart)", "O2": "1 Ti at 1.81 Å, 1 Sn at 2.08 Å (Ti–O–Sn 126°) and 3 K (1 at 2.85 and 2 at 3.06 Å)"}, "shortest_distances_of_other_pairs_Å": {"Ti–Sn": 3.47, "K–Sn": 3.54, "Ti–Ti": 3.64, "K–Ti": 3.67, "K–K": 3.7}, "lowest_mixture_of_other_formulas": [{"formula": "K2Ti3O7", "space_group": "P2_1/m", "share_of_atoms": 0.615, "formation_energy_eV_per_atom": -3.044, "structure_is_by_analogy": true}, {"formula": "K2Sn3O7", "space_group": "Pnma", "share_of_atoms": 0.308, "formation_energy_eV_per_atom": -1.886, "structure_is_from": "the Materials Project"}, {"formula": "Sn", "share_of_atoms": 0.077}], "energy_above_that_mixture_meV_per_atom": -12}, "notes_on_the_results": {"notes": ["Through its 4 O, Ti shares corners with 1 Ti (Ti–O–Ti 180°) and 3 Sn. Through its 3 O, Sn shares corners with 3 Ti. That count leaves out K.", "The formation energy is relative to bcc K, ω-Ti (lower in r²SCAN than its usual form), grey Sn and O₂ molecules.", "The relaxed crystal is itself among the listed phases, one built by analogy with a form of K₂Sn₂Ge₂O₇.", "No moments survive from a start with parallel spins.", "The band gap is indirect, from Γ to K. The least direct gap lies at Γ."]}, "run_times": {"relaxation_and_ground_state": ["The learned potential PET-MAD, first guess at the structure, which DFT may not use (13 atoms): 17 s on 4 vCPUs (AMD EPYC).", "r²SCAN single point, 3 runs (13 atoms): from 5 s (36 k-points) to 10 s (240 k-points) on 4 vCPUs (AMD EPYC), summing to 23 s.", "r²SCAN relaxation (13 atoms, 48 k-points, 6 steps): 32 s on 4 vCPUs (Intel Xeon).", "r²SCAN single point with band energies, 2 runs (13 atoms, 48 k-points): 6 s (bands at 7 k-points) and 12 s (bands at 39 k-points) on 4 vCPUs (AMD EPYC).", "r²SCAN+SOC single point with band energies (13 atoms, 36 k-points, bands at 7 k-points): 6 s on 16 vCPUs (AMD EPYC).", "Together these used 7.6 vCPU-minutes."]}}